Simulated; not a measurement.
{"formula": "TaFe2Pd9", "space_group": "P4/mmm", "property": "altermagnetism and spin splitting", "method": {"name": "r²SCAN", "program": "dft", "known_error": "Its classing of a given order agreed with a second analysis for all 137 antiferromagnets in our tests, so it is as sure as the calculated order and structure."}, "notes": ["The values leave out spin–orbit coupling.", "The remaining notes are on the crystal's structure and ground state.", "r²SCAN puts the magnetic metals Cr, Fe and Co too low in energy beside many of their compounds, so one that has been made can seem unstable, most of all where that element is among its competing phases.", "r²SCAN can give a metal moments that are too large, or that the real one lacks, and can choose the wrong order."], "caution": "The crystal's structure or ground state is in some doubt; see the notes after the results.", "structure": {"cell": {"a": 3.886, "c": 11.681}, "sites": [["Ta", "1a", 0, 0, 0], ["Fe", "2g", 0, 0, 0.3411], ["Pd", "1c", 0.5, 0.5, 0], ["Pd", "2e", 0, 0.5, 0.5], ["Pd", "2h", 0.5, 0.5, 0.3326], ["Pd", "4i", 0, 0.5, 0.1656]], "relaxed_in": "r²SCAN", "starting_structure": "a guess, made by putting other elements into a known structure and scaling its cell"}, "values": {"is_altermagnet": false, "largest_spin_moment_within_a_sphere_μB": 3.64}, "ground_state": {"method": "r²SCAN", "program": "dft", "energy_above_hull_meV_per_atom": 3, "magnetic_order": "antiferromagnetic"}, "notes_on_the_results": {"notes": ["In the calculated order, spins are parallel out to 3.71 Å, and opposed in half of the Fe–Fe pairs at 3.89 Å and in half at 5.37 Å. The real crystal's pattern can be another.", "It isn't an altermagnet, since a translation takes one spin's atoms to the other's, which makes the two spins' bands the same at every k-point. None of the orders that were searched is one.", "The remaining notes are on the crystal's structure and ground state.", "In its magnetic order, a distortion strains the crystal by up to 0.3%, which is averaged out in the structure that is given."]}}